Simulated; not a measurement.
{"formula": "Ni2PdGe2", "space_group": "Immm", "property": "optical response and colour of a metal", "method": {"name": "r²SCAN", "program": "dft", "known_error": "In our tests on 21 metals, its reflectance near 633 nm missed the measured one by 4 percentage points in the median, but by 19 to 28 in copper, TiN and AuAl₂, and in an earlier test by 38 in VN."}, "notes": ["The spectrum is that of independent particles, without local fields or spin–orbit coupling. The free electrons' damping isn't calculated, but taken as 0.1 eV. The transitions between bands are smeared by 0.1 eV, and their lifetimes, which would smooth peaks and dips, are left out.", "A reflectance is a flat surface's at normal incidence, and the colour is that of its mirror reflection in daylight. They and ε are means over polarisations. The film is free-standing and has that mean ε, and the sunlight is AM1.5G. The sphere is far smaller than the wavelength, and a value for a range is a mean over photon energy.", "The lowest plasmon is taken as the first energy at which ε₁ rises through zero with an ε₂ under 2, or under 5 if that zero is sharp. The strongest peak of energy loss can lie far higher. Over 8 eV ε₁ often grazes zero, so the plasmon can be many eV wide, and another zero could have counted. Its energy hasn't been tested against measurement."], "values": {"unscreened_plasma_energy_of_free_electrons_eV": 5.47, "least_unscreened_plasma_energy_over_polarisations_eV": 4.43, "polarisation_of_plasmon_and_onset": "along b", "lowest_plasmon_eV": 18.38, "interband_onset_eV": null, "reflectance_percent": {"450 nm": 44, "550 nm": 50, "633 nm": 54, "650 nm": 55}, "permittivity_at_633_nm": {"ε1": -2.4, "ε2": 17}, "interband_ε2": {"0.5 eV": 57, "0.75 eV": 34, "1 eV": 22, "1.25 eV": 19, "1.5 eV": 18, "2 eV": 16, "3 eV": 11, "5 eV": 13}, "plasmonic_quality_−ε1/ε2_at_633_nm": 0.15, "colour_CIELAB": {"L*": 76, "a*": 0, "b*": 7, "C*": 7}, "sunlight_absorbed_by_an_opaque_piece_percent": 42, "daylight_through_a_10_nm_film_percent": 30, "width_of_hyperbolic_range_eV": 0.0, "absorption_of_a_small_sphere_in_water_um2_per_um3": {"400 to 700 nm": 18, "700 to 1350 nm": 6.4}, "mean_interband_ε2_from_800_to_2500_nm": 27}, "structure": {"cell": {"a": 2.805, "b": 3.686, "c": 13.058}, "sites": [["Ni", "4i", 0, 0, 0.1902], ["Pd", "2b", 0, 0.5, 0.5], ["Ge", "4i", 0, 0, 0.3704]], "relaxed_in": "r²SCAN", "starting_structure": "a calculated one from the Alexandria database"}, "ground_state": {"method": "r²SCAN", "program": "dft", "energy_above_hull_meV_per_atom": 107, "magnetic_order": "none"}, "notes_on_the_results": {"notes": ["The free electrons' plasma energy is 5.47 eV (5.0 along a, 6.7 along b and 4.4 along c). The plasmon is given for light polarised along b, where the crystal conducts best. That polarisation's ε₁ first rises through zero at 3.32 eV, but with an ε₂ of 9.8 that is too damped to count as a plasmon. The lowest zero that is sharp, or has little loss, is the plasmon at 18.38 eV.", "Up to 8 eV, the mean ε₂ of the transitions between bands has a local peak of 14 at 5.2 eV. For light polarised along b, the ε₂ of the transitions between bands is already over 1 at 0.3 eV, the lowest energy that is looked at, so no onset is given. A clear window, in which it stays under 1 just above the plasmon, is looked for only where the plasmon lies under 5 eV.", "At 633 nm, depending on the polarisation, it reflects 50% along a, 58% along b and 53% along c, a contrast of 7 points by the unrounded values.", "The absorption of a small sphere of it in water has no strong, clear peak between 0.5 and 5 eV, but rises to 37 μm² per μm³ by 5 eV. The sphere's plasmon needs ε₁ near −3.5 and a small ε₂.", "From 2.21 eV to 3.31 eV, ε₁ is negative for one polarisation and positive for another, and that is the widest of several such stretches. But to count as hyperbolic it has to be larger in size than ε₂ in both, and no such range is 0.05 eV wide. Within that stretch it comes nearest at 2.77 eV, where ε is 2.2 + 10i along a, −2.6 + 12i along b and 1.6 + 11i along c."]}, "run_times": {"this_property": ["r²SCAN single point with independent-particle optics (5 atoms, 960 k-points, 79 bands, k·p interpolation between the k-points): 52 s on 4 vCPUs (Intel Xeon)."]}}